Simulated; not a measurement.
{"formula": "Bi2O2S", "space_group": "Pnnm", "property": "band gap under pressure", "method": {"name": "r²SCAN, from cells of slightly less and more volume with the shape and atoms relaxed, at 0 K", "program": "dft", "known_error": "In our tests of r²SCAN on nine mostly stiff crystals without moments, the gap's dE/d ln V was on average 1.0 eV from the measured one and its dE/dP 7 meV per GPa, though a soft crystal's error per GPa can be many times that."}, "notes": ["The slopes leave out spin–orbit coupling, which can change them.", "The remaining notes are on the crystal's structure and ground state.", "Without spin–orbit coupling, the gap in r²SCAN of a compound of Pb, Bi or Po can be far wider than the real one, as it is in PbTe and Bi₂Te₃.", "With spin–orbit coupling a gap in r²SCAN is usually too narrow, so it needn't be nearer the real one than the gap without."], "caution": "Some of these results are doubtful; see the notes after them.", "values": {"gap_slope_with_pressure_meV_per_GPa": null, "gap_slope_with_log_volume_eV": null, "least_direct_gap_slope_with_log_volume_eV": null, "hydrostatic_bulk_modulus_GPa": 53.8}, "structure": {"cell": {"a": 3.92, "b": 11.965, "c": 3.849}, "sites": [["Bi", "4g", 0.1111, 0.3556, 0], ["O", "4g", 0.4232, 0.7486, 0], ["S", "2a", 0, 0, 0]], "relaxed_in": "r²SCAN", "starting_structure": "a calculated one from the Materials Project"}, "ground_state": {"method": "r²SCAN", "program": "dft", "energy_above_hull_meV_per_atom": 0, "band_gap_eV": 1.23, "band_gap_with_spin_orbit_eV": 0.92, "magnetic_order": "none"}, "notes_on_the_results": {"notes": ["With 2% less and more volume (steps of 0.02 in ln V), and the shape and atoms relaxed, the pressure changes by +1.19 and −0.97 GPa, which is a bulk modulus of 53.8 GPa. Each 1% of volume changes a by 0.58%, b by 0.22% and c by 0.20%.", "The r²SCAN gap changes by −24 meV when squeezed and by +36 meV when stretched. Those make no single slope. The squeezed side alone gives a dE/d ln V of 1.20 eV and the stretched side 1.81, and neither counts as a result.", "The least direct gap changes by −41 meV when squeezed and by −35 meV when stretched. Those make no single slope. The squeezed side alone gives a dE/d ln V of 2.05 eV and the stretched side −1.77, and neither counts as a result."]}, "run_times": {"this_property": ["r²SCAN relaxation in a fixed cell, 8 runs (10 atoms, 196 k-points): from 4 s (1 step) to 19 s (6 steps) on 16 vCPUs (AMD EPYC), summing to 1.7 min.", "r²SCAN single point with band energies, 3 runs (10 atoms, 50 k-points): from 4 s (bands at 43 k-points) to 11 s (bands at 31 k-points) on 4 vCPUs (AMD EPYC), summing to 19 s.", "Together these used 29 vCPU-minutes."]}}